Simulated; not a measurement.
{"formula": "CuMnVO4", "space_group": "Cmcm", "property": "infrared spectrum", "method": {"name": "r²SCAN+U (U = 1.7 eV on Mn and 1 eV on V), from the harmonic vibrations at Γ and the Born charges, with those charges from Berry phases, and with the electronic permittivity in HSE06", "program": "dft", "known_error": "In our tests of r²SCAN on 200 measured infrared and Raman lines of 41 crystals, half of the frequencies were within 1.6% and nine in ten within 7%, soft ones worst, but no intensity was compared with a measurement; none of those tests was on a magnet."}, "notes": ["In our tests HSE06's electronic permittivity was 5% below the measured one in MnO, and 7 to 25% below PBEsol+U's in four oxides.", "By symmetry, the optical modes are 6Ag + 5B1g + 2B2g + 5B3g, seen in Raman spectra alone; 6B1u + 7B2u + 5B3u, seen in infrared spectra alone; and 3Au, seen in neither.", "Only a few kinds of bond are examined in naming a mode's motion, so it may also stretch others.", "The lines are at their harmonic, transverse frequencies. Stability away from Γ wasn't calculated. Intensities are areas, averaged over directions and for a mole of the formula as it's written. A relative one has the largest as 100, and is null where symmetry forbids the line. Brackets give the direction of the field that is absorbed. Only the main shares of the kinetic energy are given.", "The remaining notes are on the crystal's structure and ground state.", "r²SCAN binds monovalent Cu in oxides too weakly against divalent Cu and the metal, by about 0.1 eV for each Cu atom in our test against measurement. So it makes Cu₂O unstable against CuO and Cu, though the real one is stable.", "In our tests on oxides of divalent Mn or Ni, the gap in r²SCAN with a U was mostly too narrow, by up to 1.8 eV.", "r²SCAN+U can choose the wrong magnetic order, or give one to a crystal that really has none."], "caution": "Some of these results are doubtful; see the notes after them.", "structure": {"cell": {"a": 5.823, "b": 8.725, "c": 6.372}, "sites": [["Cu", "4c", 0, 0.3203, 0.25], ["Mn", "4a", 0, 0, 0], ["V", "4c", 0, 0.6394, 0.25], ["O", "8f", 0, 0.247, 0.5316], ["O", "8g", 0.2447, 0.5204, 0.25]], "relaxed_in": "r²SCAN+U (U = 1.7 eV on Mn and 1 eV on V)", "starting_structure": "a measured one from the Crystallography Open Database"}, "values": {"infrared_active_lines": 18, "strongest_line_cm-1": 796, "its_intensity_km_per_mol": 1378, "total_intensity_km_per_mol": 4948, "highest_polar_longitudinal_frequency_cm-1": 885, "lines": [{"frequency_cm-1": 40, "symmetry": "B3u (∥ a)", "relative_intensity": 2, "raman_active": false, "kinetic_energy": "Cu 70%"}, {"frequency_cm-1": 47, "symmetry": "B1g", "relative_intensity": null, "raman_active": true, "kinetic_energy": "Cu 98%"}, {"frequency_cm-1": 67, "symmetry": "Ag", "relative_intensity": null, "raman_active": true, "kinetic_energy": "Cu 97%"}, {"frequency_cm-1": 77, "symmetry": "B3g", "relative_intensity": null, "raman_active": true, "kinetic_energy": "Cu 63%, O 22%, V 16%"}, {"frequency_cm-1": 86, "symmetry": "B2u (∥ b)", "relative_intensity": 2, "raman_active": false, "kinetic_energy": "Cu 71%"}, {"frequency_cm-1": 104, "symmetry": "B1u (∥ c)", "relative_intensity": 0, "raman_active": false, "kinetic_energy": "Mn 48%, Cu 32%, O 20%"}, {"frequency_cm-1": 147, "symmetry": "Au", "relative_intensity": null, "raman_active": false, "kinetic_energy": "Mn 94%"}, {"frequency_cm-1": 162, "symmetry": "B1g", "relative_intensity": null, "raman_active": true, "kinetic_energy": "O 81%, V 18%"}, {"frequency_cm-1": 163, "symmetry": "B1u (∥ c)", "relative_intensity": 1, "raman_active": false, "kinetic_energy": "Mn 84%"}, {"frequency_cm-1": 167, "symmetry": "B1g", "relative_intensity": null, "raman_active": true, "kinetic_energy": "O 62%, V 38%"}, {"frequency_cm-1": 186, "symmetry": "Ag", "relative_intensity": null, "raman_active": true, "kinetic_energy": "V 52%, O 46%"}, {"frequency_cm-1": 186, "symmetry": "B3u (∥ a)", "relative_intensity": 9, "raman_active": false, "kinetic_energy": "O 66%, Mn 30%"}, {"frequency_cm-1": 195, "symmetry": "Au", "relative_intensity": null, "raman_active": false, "kinetic_energy": "O 96%"}, {"frequency_cm-1": 218, "symmetry": "B2u (∥ b)", "relative_intensity": 21, "raman_active": false, "kinetic_energy": "Mn 75%, O 19%"}, {"frequency_cm-1": 226, "symmetry": "B3u (∥ a)", "relative_intensity": 26, "raman_active": false, "kinetic_energy": "O 61%, Mn 37%"}, {"frequency_cm-1": 234, "symmetry": "B2u (∥ b)", "relative_intensity": 1, "raman_active": false, "kinetic_energy": "Mn 92%"}, {"frequency_cm-1": 235, "symmetry": "B2g", "relative_intensity": null, "raman_active": true, "kinetic_energy": "O 100%"}, {"frequency_cm-1": 237, "symmetry": "B1u (∥ c)", "relative_intensity": 10, "raman_active": false, "kinetic_energy": "Mn 38%, O 30%, V 19%"}, {"frequency_cm-1": 252, "symmetry": "B3g", "relative_intensity": null, "raman_active": true, "kinetic_energy": "V 47%, O 41%"}, {"frequency_cm-1": 288, "symmetry": "B3u (∥ a)", "relative_intensity": 0, "raman_active": false, "kinetic_energy": "O 67%, V 29%"}, {"frequency_cm-1": 330, "symmetry": "B2g", "relative_intensity": null, "raman_active": true, "kinetic_energy": "O 100%"}, {"frequency_cm-1": 331, "symmetry": "Ag", "relative_intensity": null, "raman_active": true, "kinetic_energy": "O 97%"}, {"frequency_cm-1": 352, "symmetry": "B1g", "relative_intensity": null, "raman_active": true, "kinetic_energy": "O 91%"}, {"frequency_cm-1": 352, "symmetry": "B1u (∥ c)", "relative_intensity": 7, "raman_active": false, "kinetic_energy": "O 77%, V 16%"}, {"frequency_cm-1": 356, "symmetry": "Au", "relative_intensity": null, "raman_active": false, "kinetic_energy": "O 97%"}, {"frequency_cm-1": 356, "symmetry": "B2u (∥ b)", "relative_intensity": 5, "raman_active": false, "kinetic_energy": "O 80%, V 16%"}, {"frequency_cm-1": 364, "symmetry": "B3g", "relative_intensity": null, "raman_active": true, "kinetic_energy": "O 98%"}, {"frequency_cm-1": 412, "symmetry": "B1u (∥ c)", "relative_intensity": 3, "raman_active": false, "kinetic_energy": "O 73%, Cu 23%"}, {"frequency_cm-1": 412, "symmetry": "B3g", "relative_intensity": null, "raman_active": true, "kinetic_energy": "O 71%, Cu 25%"}, {"frequency_cm-1": 442, "symmetry": "Ag", "relative_intensity": null, "raman_active": true, "kinetic_energy": "O 88%"}, {"frequency_cm-1": 455, "symmetry": "B2u (∥ b)", "relative_intensity": 12, "raman_active": false, "kinetic_energy": "O 89%"}, {"frequency_cm-1": 671, "symmetry": "B1g", "relative_intensity": null, "raman_active": true, "kinetic_energy": "O 65%, V 35%", "motion": "stretches V–O"}, {"frequency_cm-1": 687, "symmetry": "B3u (∥ a)", "relative_intensity": 97, "raman_active": false, "kinetic_energy": "O 65%, V 35%", "motion": "stretches V–O"}, {"frequency_cm-1": 724, "symmetry": "B2u (∥ b)", "relative_intensity": 24, "raman_active": false, "kinetic_energy": "O 87%", "motion": "stretches V–O"}, {"frequency_cm-1": 733, "symmetry": "Ag", "relative_intensity": null, "raman_active": true, "kinetic_energy": "O 79%, V 21%", "motion": "stretches V–O"}, {"frequency_cm-1": 796, "symmetry": "B1u (∥ c)", "relative_intensity": 100, "raman_active": false, "kinetic_energy": "O 69%, V 31%", "motion": "stretches V–O"}, {"frequency_cm-1": 807, "symmetry": "Ag", "relative_intensity": null, "raman_active": true, "kinetic_energy": "O 89%", "motion": "stretches V–O"}, {"frequency_cm-1": 815, "symmetry": "B2u (∥ b)", "relative_intensity": 37, "raman_active": false, "kinetic_energy": "O 84%, V 16%", "motion": "stretches V–O"}, {"frequency_cm-1": 827, "symmetry": "B3g", "relative_intensity": null, "raman_active": true, "kinetic_energy": "O 68%, V 31%", "motion": "stretches V–O"}]}, "ground_state": {"method": "r²SCAN+U", "program": "dft", "energy_above_hull_meV_per_atom": 25, "magnetic_order": "antiferromagnetic"}, "notes_on_the_results": {"notes": ["The second strongest line, at 687 cm⁻¹, is 97% as strong as the strongest, so a small error could make them change places.", "The Born charges, as means over directions and each element's atoms, are 0.63 for Cu, 2.81 for Mn, 4.04 for V and −1.87 for O. A line's dipole needn't follow from the mean Born charges, since their principal values run from 0.05 to 0.93 for Cu and from −3.47 to −0.79 for O."]}, "run_times": {"this_property": ["r²SCAN+U finite-difference Γ-point phonons with their ground state, 2 runs (28 atoms, spin-polarised): 31 min (72 k-points) and 87 min (280 k-points) on 16 vCPUs (AMD EPYC).", "r²SCAN+U single point with Berry-phase polarisation, 17 runs (28 atoms, 210 k-points, spin-polarised): 3.3 to 8.9 min each on 16 vCPUs (AMD EPYC), summing to 1.9 h.", "HSE06 single point (28 atoms, 24 k-points, spin-polarised): 56 s on 16 vCPUs (AMD EPYC).", "HSE06 DFPT permittivity and Born charges with their ground state (28 atoms, 24 k-points, spin-polarised): 49 min on 32 vCPUs (AMD EPYC).", "Together these used 88 vCPU-hours."]}}